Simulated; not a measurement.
{"formula": "Ca5Au2Ga", "space_group": "I4/mcm", "property": "relaxed structure and formation energy", "method": {"name": "r²SCAN", "program": "dft", "known_error": "On alloys and other crystals with few anions or none in our tests, it missed measured formation enthalpies by 0.05 eV per atom and volumes by 1.5% on average. Its competing phases and elements may have used any of our builds. Put on one zero, their energies agreed within 0.13 meV per atom in nine of ten, but about one magnetic run in fifty ended in another state."}, "notes": ["A learned potential took the relaxation's first steps, and DFT finished it. No distortion of lower symmetry was looked for, except any that an order of spins or orbitals brings, so the crystal may be unstable against one.", "The values with spin–orbit coupling rest on a further run, with no atom moved. All the others leave it out.", "The hull is built from a list of measured and predicted phases of these elements, in the same method. Most of those were relaxed by a learned potential and then loosely by DFT, which in a few left the potential's cell as it was.", "In our tests the cohesive energies of 22 transition metals missed by 0.4 eV per atom on average, and a compound carries its elements' errors in proportion.", "The states at the Fermi level are averaged over about 0.1 eV.", "A label such as Ca1 counts that element's sites, in the structure's order.", "The formation energy is relative to fcc Ca, fcc Au and α-Ga.", "Our list of phases has no other structure of this formula, so none was compared."], "structure": {"cell": {"a": 7.898, "c": 14.493}, "sites": [["Ca", "4c", 0, 0, 0], ["Ca", "16l", 0.1708, 0.6708, 0.1433], ["Au", "8h", 0.3723, 0.8723, 0], ["Ga", "4a", 0, 0, 0.25]], "relaxed_in": "r²SCAN", "before_relaxation": {"source": "a calculated one from the Alexandria database", "space_group": "I4/mcm", "cell": {"a": 7.96, "c": 14.5}, "sites": [["Ca", "4c", 0, 0, 0], ["Ca", "16l", 0.1691, 0.6691, 0.144], ["Au", "8h", 0.3703, 0.8703, 0], ["Ga", "4a", 0, 0, 0.25]]}}, "values": {"formation_energy_eV_per_atom": -0.626, "energy_above_hull_meV_per_atom": 0, "cohesive_energy_eV_per_atom": 3.14, "band_gap_eV": 0.0, "states_at_fermi_level_per_eV_per_atom": 0.55, "unenhanced_sommerfeld_coefficient_mJ_per_K2_per_mol_of_atoms": 1.3, "density_g_per_cm3": 4.88, "volume_Å3_per_atom": 28.25, "magnetic_order": "none", "formation_energy_with_spin_orbit_eV_per_atom": -0.634, "band_gap_with_spin_orbit_eV": 0.0, "states_at_fermi_level_with_spin_orbit_per_eV_per_atom": 0.55, "dimensions_of_bonding": 3, "is_polar": false, "nearest_neighbours_Å": {"Au–Au": 2.85, "Ca–Au": 3.06, "Ca–Ga": 3.31}, "neighbours": {"Ca1": "4 Au at 3.11 Å, 8 Ca at 3.59 Å and 2 Ga at 3.62 Å", "Ca2": "3 Au (1 at 3.06 and 2 at 3.16 Å), 2 Ga at 3.31 Å and 4 Ca (1 at 3.56, 2 at 3.59 and 1 at 3.82 Å)", "Au": "1 Au at 2.85 Å and 8 Ca (2 at 3.06, 2 at 3.11 and 4 at 3.16 Å)", "Ga": "10 Ca (8 at 3.31 and 2 at 3.62 Å)"}, "lowest_mixture_of_other_formulas": [{"formula": "Ca5Au3", "space_group": "I4/mcm", "share_of_atoms": 0.457, "formation_energy_eV_per_atom": -0.71, "structure_is_from": "the Materials Project"}, {"formula": "Ca5Au2", "space_group": "C2/c", "share_of_atoms": 0.275, "formation_energy_eV_per_atom": -0.573, "structure_is_from": "the Materials Project"}, {"formula": "Ca8Ga7", "space_group": "P2_13", "share_of_atoms": 0.268, "formation_energy_eV_per_atom": -0.519, "structure_is_by_analogy": true}], "energy_above_that_mixture_meV_per_atom": -5}, "notes_on_the_results": {"notes": ["The relaxed crystal is itself among the listed phases, one from Alexandria.", "No moments survive from a start with parallel spins."]}, "run_times": {"relaxation_and_ground_state": ["The learned potential PET-MAD, first guess at the structure, which DFT may not use (16 atoms): 10 s on 4 vCPUs (Intel Xeon).", "r²SCAN single point, 4 runs (16 atoms): from 12 s (75 k-points, light settings) to 28 s (75 k-points, spin-polarised, light settings) on 4 vCPUs, summing to 93 s.", "r²SCAN relaxation (16 atoms, 5×5×5 k-mesh, 5 steps): 11 s on 16 vCPUs (AMD EPYC).", "r²SCAN single point with band energies (16 atoms, 5×5×5 k-mesh, bands at 61 k-points): 19 s on 16 vCPUs (AMD EPYC).", "r²SCAN single point with density of states (16 atoms, 75 k-points, 600-point k-mesh for the density of states): 18 s on 16 vCPUs (AMD EPYC).", "r²SCAN+SOC single point with density of states (16 atoms, 75 k-points, 600-point k-mesh for the density of states): 49 s on 16 vCPUs (AMD EPYC).", "Together these used 33 vCPU-minutes."]}}